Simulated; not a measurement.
{"formula": "BiScO3", "space_group": "P2_1/c", "property": "band gap under pressure", "method": {"name": "r²SCAN, from cells of slightly less and more volume with the shape and atoms relaxed, at 0 K", "program": "dft", "known_error": "In our tests of r²SCAN on nine mostly stiff crystals without moments, the gap's dE/d ln V was on average 1.0 eV from the measured one and its dE/dP 7 meV per GPa, though a soft crystal's error per GPa can be many times that."}, "notes": ["The slopes leave out spin–orbit coupling, which can change them.", "The remaining notes are on the crystal's structure and ground state.", "With spin–orbit coupling a gap in r²SCAN is usually too narrow, so it needn't be nearer the real one than the gap without."], "caution": "Some of these results are doubtful; see the notes after them.", "structure": {"cell": {"a": 6.638, "b": 5.567, "c": 7.676, "beta": 99.14}, "sites": [["Bi", "4e", 0.1436, 0.2184, 0.142], ["Sc", "4e", 0.4257, 0.7434, 0.0707], ["O", "4e", 0.1297, 0.6558, 0.5783], ["O", "4e", 0.2898, 0.0796, 0.4495], ["O", "4e", 0.4953, 0.5939, 0.3317]], "relaxed_in": "r²SCAN", "starting_structure": "a calculated one from the Alexandria database"}, "values": {"gap_slope_with_pressure_meV_per_GPa": null, "gap_slope_with_log_volume_eV": null, "least_direct_gap_slope_with_log_volume_eV": 2.16, "hydrostatic_bulk_modulus_GPa": 80.2}, "ground_state": {"method": "r²SCAN", "program": "dft", "energy_above_hull_meV_per_atom": 57, "band_gap_eV": 3.17, "band_gap_with_spin_orbit_eV": 2.96, "magnetic_order": "none"}, "notes_on_the_results": {"notes": ["With 2% less and more volume (steps of 0.02 in ln V), and the shape and atoms relaxed, the pressure changes by +1.72 and −1.49 GPa, which is a bulk modulus of 80.2 GPa. Each 1% of volume changes a by 0.55%, b by 0.27% and c by 0.21%, and the angles too.", "The r²SCAN gap changes by −58 meV when squeezed and by +44 meV when stretched. Those make no single slope, as the top of the valence bands moves to another k-point when squeezed. The squeezed side alone gives a dE/d ln V of 2.88 eV and the stretched side 2.20, and neither counts as a result.", "The least direct gap changes by −43 meV when squeezed and by +43 meV when stretched, so its dE/d ln V is 2.16 eV and its dE/dP is −26.9 meV per GPa.", "The remaining notes are on the crystal's structure and ground state.", "Another structure of this formula, one from the Materials Project in space group C2/c, lies 31 meV per atom below the crystal.", "Without spin–orbit coupling, a wide gap in r²SCAN of an oxide of Bi is typically within about 10% of the measured edge of absorption."]}, "run_times": {"this_property": ["r²SCAN relaxation in a fixed cell, 7 runs (20 atoms, 150 k-points): from 11 s (4 steps) to 65 s (6 steps) on 16 vCPUs, summing to 3.1 min.", "r²SCAN single point with band energies, 3 runs (20 atoms, 36 k-points): from 6 s (bands at 63 k-points) to 10 s (bands at 64 k-points) on 16 vCPUs (AMD EPYC), summing to 23 s.", "Together these used 55 vCPU-minutes."]}}